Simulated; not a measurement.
{"formula": "NaCaIrH6", "space_group": "F-43m", "property": "orbital make-up of the electronic states", "method": {"name": "r²SCAN, with Löwdin's projections of the states", "program": "our DFT code", "known_error": "In our tests on 61 crystals, our DFT code and VASP agreed within 0.05 eV on a centre and 1 point on a share nine times in ten, but another choice of orbitals often changes a share by 10 to 60% of itself, and typically moves a centre by 0.1 eV, or by 0.3 for an early metal's d and 0.7 for a metal's p."}, "notes": ["Our DFT code projects the states on free atoms' orbitals, made orthogonal by Löwdin's method, and our own script averages over energy, so counts and shares are approximate.", "A shell's centre is the mean energy of the middle 80% of its filled states, over all its element's atoms, and its marks are the means around their 10% and 90% points. Its count includes its share of the bonds, so a formally empty shell has one too.", "Energies are from the valence-band top, and states are counted down to −12 eV. A shell may have gaps between its marks, so its centre is a mean and needn't be a level. Weight in a distant band can pull a mark far out, and the centre too.", "The shares of the highest filled and the lowest empty state are means over any states that are degenerate with them. Those within 0.3 eV can differ, since a flatter band nearby can outweigh that state.", "The rest of the states lies in shells that aren't named, such as most elements' outer s, or in no orbital, as between the atoms. Most metals' empty p shells aren't projected on, so their neighbours' counts and shares take in part of that weight.", "The empty d shell of Ca is projected on for the shares, and not for the counts.", "The d shell of Ca is wide enough to take in part of the neighbours' states, so its weight in the filled states can be too high.", "These states are calculated without spin–orbit coupling, which would split Ir 5d.", "The remaining notes are on the crystal's structure and ground state.", "The gap in r²SCAN is typically 20 to 30% too narrow, by our tests.", "With spin–orbit coupling a gap in r²SCAN is usually too narrow, so it needn't be nearer the real one than the gap without."], "structure": {"cell": {"a": 7.175}, "sites": [["Na", "4a", 0, 0, 0], ["Ca", "4b", 0.5, 0.5, 0.5], ["Ir", "4c", 0.25, 0.25, 0.25], ["H", "24g", 0.0177, 0.25, 0.25]], "relaxed_in": "r²SCAN", "starting_structure": "a calculated one from the Materials Project"}, "values": {"filled_shells": {"Ir 5d": {"electrons_per_atom": 8.2, "centre_eV": -1.02, "lower_mark_eV": -3.9, "upper_mark_eV": 0.0}, "H 1s": {"electrons_per_atom": 1.3, "centre_eV": -2.12, "lower_mark_eV": -5.0, "upper_mark_eV": -0.5}}, "shares_within_0.3_eV_of_the_valence_band_top_percent": {"Ir 5d": 90, "H 1s": 5, "Ca 3d": 3, "the rest": 2}, "shares_within_0.3_eV_of_the_conduction_band_bottom_percent": {"Ir 5d": 35, "Ca 3d": 29, "H 1s": 27, "the rest": 9}, "shares_of_the_highest_filled_state_percent": {"Ir 5d": 96, "Ca 3d": 3, "the rest": 1}, "shares_of_the_lowest_empty_state_percent": {"Ir 5d": 37, "Ca 3d": 28, "H 1s": 27, "the rest": 8}}, "ground_state": {"method": "r²SCAN", "program": "our DFT code", "energy_above_hull_meV_per_atom": 0, "magnetic_order": "none"}, "run_times": {"this_property": ["Our DFT code, r²SCAN single point with density of states, 2 runs (9 atoms, 6×6×6 k-mesh, 14×14×14 k-mesh for the density of states): 7 to 11 s each on 4 vCPUs (AMD EPYC).", "Of these, the runs added for the analysis of the shells (methods run: r²SCAN) used 28 vCPU-seconds.", "Of these, the runs added for the analysis of the band edges (methods run: r²SCAN) used 44 vCPU-seconds.", "A calculation may also rest on runs that weren't added for it."]}}